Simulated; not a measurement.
{"material": "amorphous SiO₂/largely crystalline HfO₂ with an oxide layer of 75% Li and 25% Mo", "family": "dipole layers between amorphous silica and largely crystalline hafnia", "design": {"dopant": "Mo", "codopant": "Li", "share": 75}, "added_cations_1e14_per_cm2": {"Li": 5.44, "Mo": 1.81}, "method": "Learned potentials made this structure. NEP89 quenched the two films, and PET-MAD relaxed them, and then, with every mass set to 25 u, melted the middle of the stack at 5000 K, held it at 3200 K for 4.5 ps, cooled it to 1400 K in 9 ps and then to 100 K, and relaxed it. r²SCAN at 500 eV (PAW, Γ point, dipole correction) then relaxed it for up to 12 steps, towards 0.12 eV/Å. Atoms tagged 0 stayed where the potentials put them, and those tagged 2 moved as one body. The undoped stacks' and crystalline oxides' values were calculated beforehand in the DFT code, with the same PAW files. A threshold shift is the vacuum step of a blank, which is the same stack with a layer of HfO₂, less this stack's.", "check_against_measurements": "This method missed its check: for six elements, differences between mean shifts were 0.32 V off, where 0.25 was allowed and predicting no change gives 0.44. That supports a large change's direction, and not its size. The other quantities are unchecked. No measured shift was compared for Li. No measured shift was compared for Mo.", "limits": "There is no silicon channel, gate metal or fixed charge, and the layer was put at the interface by hand. The potentials have no explicit long-range electrostatics. PET-MAD's energies favour large dipoles more than r²SCAN's do, so it probably exaggerates differences between layers. The slab's free faces can set its gap. The melt's height is fixed by an assumed volume for each oxide, which the added thickness mostly repeats.", "note": "This is one small glass. Its step scatters from glass to glass by 0.6 to 1.2 V, depending on the layer, so only the mean of many is a prediction. A state's shares are as the DFT code divides it among the atoms, and another division would give other shares.", "zero_of_the_shifts": "The blank only adds HfO₂ to HfO₂, which should shift nothing, yet its vacuum step lies 0.26 ± 0.05 V from that of the stack with no layer, for an unknown cause. So the zero of these shifts is unsure by about that much, and those from the blank were mostly more negative than the measured ones.", "threshold_shift_of_all_cells_V": {"mean": -0.818, "standard_error": 0.082, "cells": 128, "mean_from_the_stack_with_no_layer": -0.553}, "r2SCAN": {"vacuum_step_hafnia_less_silica_eV": 0.323, "slab_gap_eV": 1.679, "highest_filled_state_shares": {"Si": 0.0, "O": 0.95, "Hf": 0.05, "Li": 0.0, "Mo": 0.0}, "lowest_empty_state_shares": {"Si": 0.01, "O": 0.37, "Hf": 0.03, "Li": 0.0, "Mo": 0.59}, "threshold_shift_V": -1.849, "largest_force_left_eV_per_angstrom": 0.515, "dopants": {"Li": {"effective_coordination_number": 3.17, "oxygen_bond_angstrom": 1.941, "share_of_its_oxygens_on_Si": 0.22, "share_of_its_oxygens_on_Hf": 0.78}, "Mo": {"effective_coordination_number": 4.4, "oxygen_bond_angstrom": 1.812, "share_of_its_oxygens_on_Si": 0.22, "share_of_its_oxygens_on_Hf": 0.56}}, "Si_O_Si_bridges": 45, "oxygens_on_one_Si": 6, "O_O_bonds": 0}, "structure_from_the_learned_potentials": {"cell_angstrom": [10.5, 10.5, 28.0], "elements": "Si Si O O Si O Si O Si Si O O O O O O Si O O Si O O Si O O O O O Si O O O O Si O O Si Si O O Si O Si Si O O Si Si O O O O O O Si O O O O O O O Si O O Si O Si Si O O Si O O O Hf Hf O Hf Hf O Hf Hf O O O O O O Hf O O O O O O O O O Hf Hf O O O Hf Hf O O O Hf O O O O Hf O Hf O O Hf Hf O Hf Hf Hf Hf O O O O O Hf O Hf O O O O O Hf O O O Hf Li O Li O O O Li Li Li O O Li Mo Mo O O O", "tags": "10101111000111100010000110110000000110011110001110101001110001100001000111221222111212212211122122212112111212222121112212112121112222112121112211111111111111111", "positions_angstrom": [[0.575, 3.834, 11.687], [3.743, 7.962, 6.079], [7.927, 6.343, 12.393], [6.683, 7.696, 7.974], [9.515, 6.524, 11.996], [1.282, 7.811, 9.42], [7.013, 10.239, 11.317], [2.696, 5.606, 9.11], [7.82, 4.75, 7.132], [2.595, 2.684, 7.409], [5.491, 1.182, 6.246], [5.445, 7.308, 12.972], [5.871, 4.059, 17.368], [4.521, 2.92, 12.53], [5.995, 9.81, 10.155], [7.615, 5.301, 8.651], [2.109, 6.927, 8.389], [10.08, 1.79, 8.245], [6.253, 6.833, 10.416], [6.416, 6.373, 8.859], [4.412, 10.348, 8.208], [3.906, 3.559, 7.728], [4.159, 0.345, 6.671], [8.27, 0.442, 10.567], [7.36, 8.823, 12.054], [9.396, 4.462, 6.969], [2.608, 8.03, 13.048], [4.346, 1.154, 10.652], [6.806, 7.455, 6.362], [1.114, 6.364, 7.257], [6.284, 1.548, 8.742], [2.072, 2.208, 8.845], [2.573, 7.153, 5.227], [4.028, 4.717, 8.849], [5.128, 5.672, 8.196], [0.095, 3.554, 10.152], [10.167, 7.989, 9.482], [6.64, 1.864, 7.177], [7.368, 5.939, 6.107], [2.177, 3.805, 11.61], [0.385, 1.21, 13.374], [10.373, 5.168, 12.221], [9.753, 0.151, 11.068], [9.496, 8.738, 6.434], [3.752, 9.564, 5.779], [1.523, 3.654, 6.735], [4.804, 1.355, 12.226], [0.57, 2.197, 9.42], [4.453, 4.234, 10.33], [0.493, 5.216, 5.039], [10.148, 7.656, 12.944], [6.892, 3.44, 6.899], [0.166, 2.649, 12.69], [9.544, 8.254, 7.996], [1.056, 6.641, 5.665], [9.509, 6.801, 10.354], [10.144, 9.19, 10.568], [0.465, 1.046, 10.543], [3.296, 7.754, 7.644], [2.926, 1.389, 6.518], [8.011, 1.134, 6.779], [0.177, 1.403, 14.934], [3.738, 4.136, 11.795], [10.473, 7.84, 5.482], [5.292, 7.533, 5.747], [9.605, 1.288, 6.751], [10.063, 10.273, 6.369], [5.211, 0.518, 9.421], [0.107, 3.94, 6.031], [7.954, 8.522, 5.892], [10.096, 2.412, 5.643], [6.666, 7.272, 11.934], [4.282, 0.444, 13.425], [1.208, 9.108, 15.374], [2.053, 3.944, 21.144], [8.772, 0.443, 22.526], [6.992, 9.178, 17.051], [4.771, 7.449, 20.95], [3.526, 0.445, 22.535], [6.186, 2.195, 21.425], [5.317, 2.634, 15.088], [2.868, 10.021, 14.532], [1.746, 2.106, 17.447], [10.023, 3.947, 20.939], [3.274, 1.693, 18.548], [10.022, 0.446, 20.943], [4.822, 2.198, 22.902], [6.066, 9.089, 19.214], [4.771, 0.449, 20.948], [0.939, 5.695, 21.425], [0.664, 9.0, 19.182], [1.684, 0.314, 13.07], [8.324, 0.045, 17.787], [10.02, 7.446, 20.94], [2.052, 7.447, 21.145], [6.418, 0.92, 12.277], [10.07, 2.198, 22.9], [7.63, 9.196, 22.949], [7.629, 5.691, 22.954], [7.309, 5.74, 17.779], [6.186, 9.195, 21.427], [4.966, 5.462, 15.075], [5.798, 0.319, 17.06], [2.379, 2.195, 22.961], [10.147, 7.272, 18.836], [1.658, 9.349, 17.354], [8.316, 4.057, 17.313], [2.38, 9.196, 22.96], [3.46, 6.058, 18.014], [3.524, 7.445, 22.537], [7.301, 0.445, 21.134], [4.772, 3.953, 20.95], [2.051, 0.445, 21.147], [8.378, 7.687, 17.82], [0.939, 2.195, 21.429], [6.031, 1.906, 19.23], [9.338, 0.352, 16.006], [8.739, 2.272, 19.033], [10.071, 9.191, 22.9], [8.775, 7.442, 22.526], [9.86, 3.895, 18.817], [7.628, 2.193, 22.948], [4.712, 0.439, 18.792], [4.644, 7.431, 18.752], [0.938, 9.194, 21.428], [1.855, 5.567, 17.079], [7.302, 3.945, 21.135], [7.975, 1.709, 15.785], [0.649, 3.92, 17.149], [2.748, 0.456, 16.274], [7.298, 7.443, 21.142], [3.524, 3.945, 22.536], [10.07, 5.692, 22.897], [8.774, 3.942, 22.524], [0.83, 7.326, 17.151], [0.424, 0.487, 17.419], [4.821, 5.696, 22.912], [9.694, 0.211, 12.708], [2.378, 5.696, 22.956], [7.344, 2.155, 17.705], [0.838, 2.428, 19.231], [6.133, 6.041, 19.323], [4.823, 9.198, 22.906], [6.184, 5.693, 21.433], [8.734, 8.821, 13.571], [5.941, 7.362, 17.142], [1.012, 8.828, 12.228], [3.48, 9.106, 18.321], [3.008, 3.712, 16.443], [8.124, 9.371, 15.362], [9.742, 0.639, 19.105], [7.378, 7.742, 19.424], [0.812, 7.478, 14.509], [3.729, 5.462, 12.707], [2.433, 6.242, 15.088], [6.485, 1.203, 14.681], [4.752, 3.984, 15.969], [3.725, 6.976, 13.923], [8.774, 5.687, 19.172], [0.844, 5.64, 19.151], [4.14, 8.359, 15.034]]}, "structure_after_r2SCAN": {"cell_angstrom": [10.5, 10.5, 28.0], "elements": "Si Si O O Si O Si O Si Si O O O O O O Si O O Si O O Si O O O O O Si O O O O Si O O Si Si O O Si O Si Si O O Si Si O O O O O O Si O O O O O O O Si O O Si O Si Si O O Si O O O Hf Hf O Hf Hf O Hf Hf O O O O O O Hf O O O O O O O O O Hf Hf O O O Hf Hf O O O Hf O O O O Hf O Hf O O Hf Hf O Hf Hf Hf Hf O O O O O Hf O Hf O O O O O Hf O O O Hf Li O Li O O O Li Li Li O O Li Mo Mo O O O", "tags": "10101111000111100010000110110000000110011110001110101001110001100001000111221222111212212211122122212112111212222121112212112121112222112121112211111111111111111", "positions_angstrom": [[0.724, 3.653, 11.763], [3.743, 7.962, 6.079], [8.098, 6.314, 12.306], [6.683, 7.696, 7.974], [9.685, 6.296, 11.91], [1.307, 7.868, 9.399], [7.09, 10.214, 11.258], [2.706, 5.619, 9.126], [7.82, 4.75, 7.132], [2.595, 2.684, 7.409], [5.491, 1.182, 6.246], [5.743, 7.325, 13.092], [6.851, 3.644, 17.051], [4.52, 2.831, 12.541], [6.09, 9.784, 10.076], [7.615, 5.301, 8.651], [2.109, 6.927, 8.389], [10.08, 1.79, 8.245], [6.31, 6.829, 10.429], [6.416, 6.373, 8.859], [4.412, 10.348, 8.208], [3.906, 3.559, 7.728], [4.159, 0.345, 6.671], [8.366, 0.461, 10.592], [7.496, 8.808, 11.978], [9.396, 4.462, 6.969], [2.892, 7.744, 13.107], [4.379, 1.09, 10.648], [6.806, 7.455, 6.362], [1.114, 6.364, 7.257], [6.284, 1.548, 8.742], [2.072, 2.208, 8.845], [2.573, 7.153, 5.227], [4.028, 4.717, 8.849], [5.128, 5.672, 8.196], [0.146, 3.331, 10.278], [10.169, 7.872, 9.459], [6.64, 1.864, 7.177], [7.368, 5.939, 6.107], [2.273, 4.027, 11.611], [0.826, 0.808, 13.17], [10.294, 4.84, 12.312], [9.816, 0.001, 11.062], [9.496, 8.738, 6.434], [3.752, 9.564, 5.779], [1.523, 3.654, 6.735], [4.863, 1.278, 12.226], [0.595, 2.051, 9.434], [4.51, 4.111, 10.252], [0.493, 5.216, 5.039], [10.475, 7.408, 12.751], [6.892, 3.44, 6.899], [0.692, 2.346, 12.698], [9.544, 8.254, 7.996], [1.056, 6.641, 5.665], [9.734, 6.527, 10.251], [9.944, 8.993, 10.575], [0.549, 0.769, 10.397], [3.296, 7.754, 7.644], [2.926, 1.389, 6.518], [8.011, 1.134, 6.779], [1.216, 0.803, 14.74], [3.872, 4.085, 11.75], [10.473, 7.84, 5.482], [5.292, 7.533, 5.747], [9.605, 1.288, 6.751], [10.063, 10.273, 6.369], [5.24, 0.49, 9.418], [0.107, 3.94, 6.031], [7.954, 8.522, 5.892], [10.096, 2.412, 5.643], [6.836, 7.255, 11.926], [4.271, 0.334, 13.347], [1.438, 8.762, 15.406], [3.085, 3.416, 21.024], [9.804, -0.085, 22.406], [7.959, 8.644, 16.956], [5.803, 6.921, 20.831], [4.558, -0.083, 22.416], [7.218, 1.667, 21.305], [6.215, 2.271, 14.758], [2.985, 9.686, 14.329], [2.721, 1.567, 17.362], [11.055, 3.419, 20.82], [4.294, 1.112, 18.376], [11.054, -0.082, 20.824], [5.854, 1.67, 22.782], [7.072, 8.565, 19.084], [5.803, -0.079, 20.828], [1.971, 5.167, 21.306], [1.695, 8.468, 19.079], [1.835, -0.318, 12.584], [9.374, -0.677, 17.715], [11.052, 6.918, 20.821], [3.084, 6.919, 21.026], [6.455, 0.848, 12.212], [11.102, 1.67, 22.78], [8.662, 8.668, 22.83], [8.661, 5.163, 22.835], [8.306, 5.249, 17.652], [7.218, 8.667, 21.308], [5.624, 5.092, 14.844], [6.807, -0.146, 16.908], [3.411, 1.668, 22.841], [11.131, 6.746, 18.726], [2.649, 8.81, 17.287], [9.293, 3.552, 17.217], [3.412, 8.668, 22.84], [4.458, 5.555, 17.861], [4.556, 6.917, 22.418], [8.333, -0.083, 21.014], [5.804, 3.425, 20.83], [3.083, -0.083, 21.028], [9.37, 7.116, 17.665], [1.971, 1.667, 21.309], [7.051, 1.414, 19.096], [10.389, -0.313, 15.989], [9.766, 1.694, 18.844], [11.103, 8.664, 22.78], [9.807, 6.914, 22.407], [10.851, 3.346, 18.724], [8.66, 1.665, 22.829], [5.755, -0.077, 18.688], [5.631, 6.911, 18.638], [1.97, 8.666, 21.309], [2.795, 5.005, 17.055], [8.334, 3.417, 21.015], [9.031, 1.138, 15.737], [1.59, 3.365, 17.034], [3.458, -0.076, 16.129], [8.33, 6.915, 21.022], [4.556, 3.417, 22.417], [11.102, 5.165, 22.777], [9.806, 3.415, 22.405], [1.855, 6.825, 17.07], [1.386, -0.014, 17.44], [5.853, 5.168, 22.792], [9.857, 0.114, 12.696], [3.41, 5.168, 22.837], [8.348, 1.72, 17.552], [1.879, 1.948, 19.154], [7.145, 5.52, 19.193], [5.855, 8.67, 22.786], [7.216, 5.165, 21.313], [9.134, 8.679, 13.389], [6.89, 6.838, 17.003], [1.451, 8.424, 11.917], [4.484, 8.598, 18.232], [3.985, 3.203, 16.353], [8.969, 8.871, 15.245], [10.682, 0.042, 19.01], [8.38, 7.214, 19.304], [0.956, 7.227, 14.404], [4.178, 5.431, 12.535], [3.033, 5.649, 14.995], [7.29, 0.662, 15.04], [5.651, 3.586, 15.715], [4.09, 6.713, 13.969], [9.789, 5.157, 19.055], [1.852, 5.117, 19.019], [4.196, 8.049, 15.225]]}, "run_times": ["melt and quench of 2 cells with the learned potential PET-MAD, 64 runs (161 atoms): 2,026 to 5,312 s each on 4 vCPUs (AMD EPYC, Intel Xeon).", "r²SCAN relaxation, 128 runs (161 atoms): 101 to 1,311 s each on 16 vCPUs (AMD EPYC, Intel Xeon).", "HSE06 single point, 4 runs (161 atoms): 416 to 1,036 s each on 16 vCPUs (AMD EPYC, Intel Xeon)."]}